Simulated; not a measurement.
{"formula": "LaRuAl4", "space_group": "Pmma", "property": "optical response and colour of a metal", "method": {"name": "r²SCAN", "program": "dft", "known_error": "In our tests on 21 metals, its reflectance near 633 nm missed the measured one by 4 percentage points in the median, but by 19 to 28 in copper, TiN and AuAl₂, and in an earlier test by 38 in VN."}, "notes": ["The spectrum is that of independent particles, without local fields or spin–orbit coupling. The free electrons' damping isn't calculated, but taken as 0.1 eV. The transitions between bands are smeared by 0.1 eV, and their lifetimes, which would smooth peaks and dips, are left out.", "A reflectance is a flat surface's at normal incidence, and the colour is that of its mirror reflection in daylight. They and ε are means over polarisations. The film is free-standing and has that mean ε, and the sunlight is AM1.5G. The sphere is far smaller than the wavelength, and a value for a range is a mean over photon energy.", "r²SCAN misplaces the f levels of La, so the transitions from or to them are unreliable.", "The lowest plasmon is taken as the first energy at which ε₁ rises through zero with an ε₂ under 2, or under 5 if that zero is sharp. The strongest peak of energy loss can lie far higher. Over 8 eV ε₁ often grazes zero, so the plasmon can be many eV wide, and another zero could have counted. Its energy hasn't been tested against measurement."], "structure": {"cell": {"a": 7.804, "b": 4.173, "c": 7.093}, "sites": [["La", "2e", 0.25, 0, 0.3786], ["Ru", "2e", 0.25, 0, 0.8095], ["Al", "2a", 0, 0, 0], ["Al", "2f", 0.25, 0.5, 0.0397], ["Al", "4j", 0.0688, 0.5, 0.7057]], "relaxed_in": "r²SCAN", "starting_structure": "a calculated one from the Alexandria database"}, "values": {"unscreened_plasma_energy_of_free_electrons_eV": 3.51, "least_unscreened_plasma_energy_over_polarisations_eV": 3.19, "polarisation_of_plasmon_and_onset": "along b", "lowest_plasmon_eV": 14.8, "interband_onset_eV": null, "reflectance_percent": {"450 nm": 51, "550 nm": 52, "633 nm": 53, "650 nm": 53}, "permittivity_at_633_nm": {"ε1": 3.6, "ε2": 22}, "interband_ε2": {"0.5 eV": 27, "0.75 eV": 19, "1 eV": 17, "1.25 eV": 22, "1.5 eV": 31, "2 eV": 22, "3 eV": 14, "5 eV": 9.9}, "colour_CIELAB": {"L*": 77, "a*": 1, "b*": 1, "C*": 1}, "sunlight_absorbed_by_an_opaque_piece_percent": 47, "daylight_through_a_10_nm_film_percent": 22, "width_of_hyperbolic_range_eV": 0.0, "absorption_of_a_small_sphere_in_water_um2_per_um3": {"400 to 700 nm": 14, "700 to 1350 nm": 4.4}, "mean_interband_ε2_from_800_to_2500_nm": 22}, "ground_state": {"method": "r²SCAN", "program": "dft", "energy_above_hull_meV_per_atom": 37, "magnetic_order": "none"}, "notes_on_the_results": {"notes": ["The free electrons' plasma energy is 3.51 eV (3.2 along a, 4.0 along b and 3.2 along c). The plasmon is given for light polarised along b, where the crystal conducts best. That polarisation's ε₁ first rises through zero at 0.94 eV, but with an ε₂ of 14 that is too damped to count as a plasmon. The lowest zero that is sharp, or has little loss, is the plasmon at 14.80 eV.", "Up to 8 eV, the mean ε₂ of the transitions between bands has a local peak of 31 at 1.5 eV. For light polarised along b, the ε₂ of the transitions between bands is already over 1 at 0.3 eV, the lowest energy that is looked at, so no onset is given. A clear window, in which it stays under 1 just above the plasmon, is looked for only where the plasmon lies under 5 eV.", "At 633 nm, depending on the polarisation, it reflects 52% along a, 49% along b and 56% along c, a contrast of 7 points.", "The absorption of a small sphere of it in water has no strong, clear peak between 0.5 and 5 eV, but rises to 54 μm² per μm³ by 5 eV. The sphere's plasmon needs ε₁ near −3.5 and a small ε₂.", "From 3.12 eV to 4.29 eV, ε₁ is negative for one polarisation and positive for another, and that is the widest of several such stretches. But to count as hyperbolic it has to be larger in size than ε₂ in both, and no such range is 0.05 eV wide. Within that stretch it comes nearest at 3.58 eV, where ε is −0.13 + 10i along a, −2.0 + 12i along b and 1.7 + 11i along c."]}, "run_times": {"this_property": ["r²SCAN single point with independent-particle optics (12 atoms, 270 k-points, 101 empty bands, k·p interpolation between the k-points): 26 min on 4 vCPUs (AMD EPYC)."]}}